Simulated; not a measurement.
{"formula": "LaRu4Ge6", "space_group": "I-42m", "property": "plasma frequency and Fermi velocity", "method": {"name": "r²SCAN", "program": "The DFT code and BoltzTraP2 26.3.1", "known_error": "In our tests on 28 metals, its plasma frequencies missed the measured ones by 13% in the median and were mostly too high, most of all in the magnets Fe and FeSn, at 1.7 and 2.6 times the measured."}, "notes": ["BoltzTraP2 interpolated the bands from 244 irreducible k-points. The sums over the Fermi surface are at 300 K, without spin–orbit coupling. The plasma frequency is Drude's, unscreened. All electrons are taken to have one mean free path λ, which isn't calculated. Correlations that make electrons heavier are left out."], "values": {"plasma_frequency_eV": 1.92, "rms_fermi_velocity_1e5_m_per_s": 2.35, "resistivity_times_mean_free_path_1e-16_ohm_m2": 31.7, "lowest_plasma_frequency_eV": 1.89, "highest_plasma_frequency_eV": 1.98, "resistivity_times_mean_free_path_along_best_axis_1e-16_ohm_m2": 29.7, "resistivity_times_mean_free_path_along_worst_axis_1e-16_ohm_m2": 32.8}, "structure": {"cell": {"a": 6.555, "c": 9.091}, "sites": [["La", "2a", 0, 0, 0], ["Ru", "8i", 0.1703, 0.1703, 0.4129], ["Ge", "4c", 0, 0.5, 0], ["Ge", "8i", 0.1823, 0.1823, 0.6967]], "relaxed_in": "r²SCAN", "starting_structure": "a calculated one from the Open Quantum Materials Database"}, "ground_state": {"method": "r²SCAN", "program": "dft", "energy_above_hull_meV_per_atom": 57, "magnetic_order": "none"}, "notes_on_the_results": {"notes": ["The plasma frequency is 1.89 eV in the ab plane and 1.98 along c, with a root mean square of 1.92. On their own k-mesh, these sums have 0.46 states per eV and atom at the Fermi level.", "The resistivity times λ is 32.8 × 10⁻¹⁶ Ω m² in the ab plane and 29.7 along c, with a harmonic mean of 31.7."]}, "run_times": {"this_property": ["r²SCAN single point with band energies (11 atoms, 6×6×6 k-mesh, bands at 40 k-points): 28 s on 4 vCPUs (AMD EPYC).", "r²SCAN single point with band energies, 4 runs (11 atoms, 6×6×6 k-mesh): from 13 s (bands at 102 k-points) to 35 s (bands at 320 k-points) on 16 vCPUs (AMD EPYC), summing to 1.7 min.", "BoltzTraP2, band interpolation and Boltzmann transport, 3 runs (11 atoms, 6 bands): from 2 s (102 irreducible k-points) to 4 s (244 irreducible k-points) on 4 vCPUs (Intel Xeon), summing to 9 s.", "Together these used 30 vCPU-minutes."]}}